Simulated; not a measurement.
{"formula": "CaInSn", "space_group": "P6_3/mmc", "property": "electric field gradients and quadrupole couplings", "method": {"name": "r²SCAN", "program": "dft", "known_error": "In our tests on 74 crystals, 83 quadrupole couplings of various elements lay typically 10% from the measured ones, and within 25% four times in five, though small ones can be far off."}, "notes": ["The gradients are for atoms at rest. Vzz is the tensor's principal value of largest size. A coupling is the size of eQVzz/h, for the isotope's tabulated quadrupole moment Q (Stone, IAEA, INDC(NDS)-0833, 2021). A site's number counts its element's sites in the structure's order.", "Spin–orbit coupling is left out, which can move the gradients at and beside In and Sn. In our tests it moved some heavy elements' by next to nothing, and Bi's in Bi₂Se₃ by over half."], "caution": "Some of these results are doubtful; see the notes after them.", "values": {"sites": {"Ca1": {"Vzz_1e21_V_per_m2": 0.76, "asymmetry": 0.0, "isotope": "43Ca", "quadrupole_coupling_size_MHz": 0.748, "highest_NQR_line_MHz": 0.16}, "Ca2": {"Vzz_1e21_V_per_m2": 0.71, "asymmetry": 0.0, "isotope": "43Ca", "quadrupole_coupling_size_MHz": 0.7, "highest_NQR_line_MHz": 0.15}, "In": {"Vzz_1e21_V_per_m2": 5.75, "asymmetry": 0.0, "Vzz_axis": "along c (towards a neighbouring In)", "isotope": "115In", "quadrupole_coupling_size_MHz": 107, "highest_NQR_line_MHz": 17.9}, "Sn": {"Vzz_1e21_V_per_m2": -5.68, "asymmetry": 0.0}}}, "structure": {"cell": {"a": 4.714, "c": 17.925}, "sites": [["Ca", "2a", 0, 0, 0], ["Ca", "2b", 0, 0, 0.25], ["In", "4f", "1/3", "2/3", 0.1607], ["Sn", "4f", "1/3", "2/3", 0.6056]], "relaxed_in": "r²SCAN", "starting_structure": "a calculated one from the Alexandria database"}, "ground_state": {"method": "r²SCAN", "program": "dft", "energy_above_hull_meV_per_atom": 16, "magnetic_order": "none"}, "notes_on_the_results": {"notes": ["By Löwdin's projections, In's p orbital along the axis of Vzz holds 0.71 electrons, and the two across it 0.76 each on average. These counts move charge from anions to cations, so they compare only between sites with like neighbours, and to about 0.03 electron. In our tests an imbalance of under 0.2 electron followed the gradient poorly.", "At Ca1, Ca2 and Sn, a coarser mesh of k-points may change the gradient by up to a quarter, or by 0.04 × 10²¹ V/m² where it is small."]}, "run_times": {"this_property": ["r²SCAN single point with electric field gradients (12 atoms, 784 k-points): 10 s on 16 vCPUs (AMD EPYC).", "r²SCAN single point with electric field gradients (12 atoms, 363 k-points): 29 s on 4 vCPUs (Intel Xeon).", "r²SCAN single point (12 atoms, 363 k-points): 44 s on 4 vCPUs (Intel Xeon).", "Together these used 7.5 vCPU-minutes."]}}